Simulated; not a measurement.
{"formula": "Cu5ZnGe", "space_group": "C2/c", "property": "plasma frequency and Fermi velocity", "method": {"name": "r²SCAN", "program": "The DFT code and BoltzTraP2 26.3.1", "known_error": "In our tests on 28 metals, its plasma frequencies missed the measured ones by 13% in the median and were mostly too high, most of all in the magnets Fe and FeSn, at 1.7 and 2.6 times the measured."}, "notes": ["BoltzTraP2 interpolated the bands from 14873 irreducible k-points. The sums over the Fermi surface are at 300 K, without spin–orbit coupling. The plasma frequency is Drude's, unscreened. All electrons are taken to have one mean free path λ, which isn't calculated. Correlations that make electrons heavier are left out."], "structure": {"cell": {"a": 6.354, "b": 6.975, "c": 8.525, "beta": 110.95}, "sites": [["Cu", "4e", 0, 0.1533, 0.25], ["Cu", "8f", 0.1062, 0.3415, 0.5363], ["Cu", "8f", 0.2045, 0.1781, 0.8408], ["Zn", "4e", 0, 0.5021, 0.25], ["Ge", "4a", 0, 0, 0]], "relaxed_in": "r²SCAN", "starting_structure": "a calculated one from the Alexandria database"}, "values": {"plasma_frequency_eV": 6.33, "rms_fermi_velocity_1e5_m_per_s": 8.62, "resistivity_times_mean_free_path_1e-16_ohm_m2": 11.0, "lowest_plasma_frequency_eV": 5.94, "highest_plasma_frequency_eV": 6.63, "resistivity_times_mean_free_path_along_best_axis_1e-16_ohm_m2": 10.3, "resistivity_times_mean_free_path_along_worst_axis_1e-16_ohm_m2": 12.6}, "ground_state": {"method": "r²SCAN", "program": "dft", "energy_above_hull_meV_per_atom": 56, "magnetic_order": "none"}, "notes_on_the_results": {"notes": ["The plasma frequency is 6.63 eV along b, 6.41 at 8° from [10−1] and 5.94 at 9° from [101], with a root mean square of 6.33. On their own k-mesh, these sums have 0.26 states per eV and atom at the Fermi level.", "The resistivity times λ is 10.3 × 10⁻¹⁶ Ω m² along b, 10.5 at 14° from [10−1] and 12.6 at 4° from [101], with a harmonic mean of 11.0."]}, "run_times": {"this_property": ["r²SCAN single point with band energies, 44 runs (14 atoms, 240 k-points): from 15 s (bands at 126 k-points) to 87 s (bands at 708 k-points) on 16 vCPUs, summing to 34 min.", "BoltzTraP2, band interpolation and Boltzmann transport, 4 runs (14 atoms): from 9 s (6 bands, 126 irreducible k-points) to 52 s (7 bands, 2,451 irreducible k-points) on 4 vCPUs (AMD EPYC), summing to 85 s.", "BoltzTraP2, band interpolation and Boltzmann transport, 2 runs (14 atoms, 7 bands): 2.8 min (7,158 irreducible k-points) and 12 min (14,873 irreducible k-points) on 32 vCPUs.", "Together these used 17 vCPU-hours."]}}